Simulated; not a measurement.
{"formula": "Y3BiO3", "space_group": "C2/m", "property": "lattice thermal conductivity", "of": {"temperature_K": 300}, "method": {"name": "the phonons' Boltzmann equation with three-phonon, four-phonon and isotope scattering, and wave-like tunnelling between branches, on forces from r²SCAN", "program": "The DFT code, phono3py 4.13 and FourPhonon 1.3, with our own scripts for the force constants", "known_error": "In our test of r²SCAN near 300 K on 7 crystals with such strongly damped phonons, it was typically a factor of 1.4 from the measured value, and mostly too low."}, "notes": ["The crystal is taken as perfectly ordered, and any mixing of its elements on one kind of site, as in a solid solution, would usually lower the conductivity, and greatly if their masses differ widely.", "The conductivity is a mean over directions, for the perfect lattice as it is at 0 K, whether or not that survives to this temperature.", "The force constants were fitted to the forces in 100 randomly displaced supercells, with Born charges found by perturbation theory with r²SCAN.", "The strongest bonds set the cubic forces' share, which says little of a loosely held atom.", "The carriers' medians are weighted by the heat that each mode carries, and that of the free path needn't be the product of the other two. These medians follow whichever modes still carry the heat, so more scattering can raise them.", "Branches are counted from the lowest at each wavevector.", "The phonons' mesh has 650 wavevectors, and a listed mode's share of the heat is that of all its equivalent wavevectors together. The modes nearest Γ also stand for the longer waves that the mesh misses, so their shares, and those of the lowest frequencies, depend on the mesh.", "Tunnelling between branches is in the conductivity, and is left out of the shares of the heat and of the medians.", "The grains' walls are taken to scatter every phonon. The values by axis within one grain have the bulk crystal's tunnelling.", "An element's sites are numbered in the order in which the structure lists them.", "Wavevectors q are in the reciprocal axes of the conventional cell.", "The vibrations are calculated without spin–orbit coupling, which can shift them with such heavy atoms."], "caution": "Some of these results are doubtful; see the notes after them.", "values": {"conductivity_W_per_m_K": 2.0, "conductivity_by_axis_W_per_m_K": {"a": 2.0, "b": 2.6, "c": 1.6}, "principal_conductivities_W_per_m_K": [1.4, 2.0, 2.6], "isotopically_pure_conductivity_W_per_m_K": 2.0, "conductivity_in_100_nm_grains_W_per_m_K": 1.5, "conductivity_by_axis_within_one_100_nm_grain_W_per_m_K": {"a": 1.5, "b": 2.0, "c": 1.2}, "frequency_below_which_heat_is_carried_in_100_nm_grains_cm-1": {"50%": 54, "90%": 219}, "percent_of_heat_by_the_lowest_three_branches_in_100_nm_grains": 57, "lattice_thermal_diffusivity_mm2_per_s": 1.1, "isochoric_heat_capacity_MJ_per_m3_K": 1.91, "heat_carriers": {"median_free_path_nm": 29, "median_speed_km_per_s": 2.4, "median_lifetime_ps": 11, "percent_of_heat_capacity_that_carries_half_the_heat": 0.59}, "frequency_below_which_heat_is_carried_cm-1": {"50%": 45, "90%": 196}, "percent_of_heat_by_frequency_cm-1": {"0 to 50": 60, "50 to 100": 16, "100 to 150": 9, "150 to 200": 6, "200 to 250": 4, "250 to 300": 2, "over 300": 4}, "percent_of_heat_by_branch": {"1": 21, "2": 26, "3": 21, "4": 3, "5": 2, "6": 1, "7 to 42": 25}, "modes_that_carry_the_most_heat": [{"branch": 3, "at": "q = (0, 1/13, 0)", "equivalent_wavevectors": 2, "frequency_cm-1": 35, "speed_km_per_s": 5.2, "lifetime_ps": 24, "percent_of_heat": 3.6}, {"branch": 3, "at": "q = (1/5, 0, −1/5)", "equivalent_wavevectors": 2, "frequency_cm-1": 30, "speed_km_per_s": 4.5, "lifetime_ps": 35, "percent_of_heat": 3.5}, {"branch": 1, "at": "q = (1/5, 1/13, −1/5)", "equivalent_wavevectors": 4, "frequency_cm-1": 23, "speed_km_per_s": 2.4, "lifetime_ps": 62, "percent_of_heat": 3.2}, {"branch": 3, "at": "q = (1/5, 1/13, 0)", "equivalent_wavevectors": 4, "frequency_cm-1": 45, "speed_km_per_s": 4.7, "lifetime_ps": 15, "percent_of_heat": 3.0}, {"branch": 2, "at": "q = (1/5, 0, 0)", "equivalent_wavevectors": 2, "frequency_cm-1": 16, "speed_km_per_s": 2.7, "lifetime_ps": 72, "percent_of_heat": 2.4}, {"branch": 2, "at": "q = (0, 1/13, 0)", "equivalent_wavevectors": 2, "frequency_cm-1": 18, "speed_km_per_s": 2.7, "lifetime_ps": 54, "percent_of_heat": 2.4}, {"branch": 3, "at": "q = (1/5, 1/13, −1/5)", "equivalent_wavevectors": 4, "frequency_cm-1": 46, "speed_km_per_s": 4.6, "lifetime_ps": 11, "percent_of_heat": 2.0}, {"branch": 3, "at": "q = (0, 1/13, 1/5)", "equivalent_wavevectors": 4, "frequency_cm-1": 45, "speed_km_per_s": 4.3, "lifetime_ps": 12, "percent_of_heat": 1.9}], "heat_capacity_weighted_anharmonic_linewidth_percent_of_frequency": 4.2, "cubic_forces_at_classical_thermal_displacements_percent_of_harmonic": 16, "four_phonon_percent_of_heat_carrying_phonons_scattering": 13, "tunnelling_percent_of_conductivity": 13}, "structure": {"cell": {"a": 13.114, "b": 3.897, "c": 11.737, "beta": 118.43}, "sites": [["Y", "4i", 0.1221, 0, 0.4403], ["Y", "4i", 0.1291, 0, 0.9038], ["Y", "4i", 0.3459, 0, 0.795], ["Bi", "4i", 0.3815, 0, 0.3197], ["O", "4i", 0.0623, 0, 0.1911], ["O", "4i", 0.3108, 0, 0.5922], ["O", "4i", 0.3374, 0, 0.9857]], "relaxed_in": "r²SCAN", "starting_structure": "a guess, made by putting other elements into another crystal's structure, and relaxing or resizing it with learned potentials"}, "ground_state": {"method": "r²SCAN", "program": "dft", "energy_above_hull_meV_per_atom": 36, "magnetic_order": "none"}, "notes_on_the_results": {"notes": ["The direction of the lowest principal value lies 4° from the normal to a and b.", "The conductivity would be 15% higher without four-phonon scattering, and unchanged in the relaxation-time approximation.", "Our own correction for the longest sound waves, which phono3py's mesh samples poorly, gives 13% of the conductivity.", "Tunnelling isn't calculated again for the mean values without four-phonon scattering, with one isotope of each element and in grains, but is held at 0.27 W/(m K).", "By the fitted force constants, the lowest optical mode at Γ is 58 cm⁻¹, moving the atoms mostly along a, with 58% of its kinetic energy on Bi and 39% on Y (20% on Y3 and 18% on Y2); and the lowest mode of the waves that double the cell, at q = (0, 0, 1/2), is 36 cm⁻¹, moving the atoms mostly along b, with 56% of its kinetic energy on Bi and 37% on Y (23% on Y2 and 13% on Y3). Under 40 cm⁻¹ the fit can be off by tens of cm⁻¹, and can hide a weak instability.", "At 300 K its phonons are strongly damped. Heat then also shifts their frequencies, which is left out, and can change the value by a third or more.", "A separate calculation of its harmonic spectrum, by frozen waves, found no imaginary mode at its own wavevectors.", "The remaining notes are on the crystal's structure and ground state.", "In r²SCAN, a gap as narrow as this crystal's is often half the real one, or less."]}, "run_times": {"this_property": ["Drawing of randomly displaced supercells: 1 s on 4 vCPUs (Intel Xeon).", "r²SCAN single point, 92 runs: from 10 s (56 atoms, 5 k-points) to 58 s (70 atoms, 24 k-points) on 16 vCPUs (AMD EPYC), summing to 32 min.", "r²SCAN single point, 12 runs (42 atoms, 2×2×2 k-mesh): 24 to 42 s each on 4 vCPUs (AMD EPYC), summing to 6.1 min.", "r²SCAN DFPT permittivity and Born charges with their ground state (14 atoms, 108 k-points, 192-point k-mesh for the density and further k-points of its own for the field's response): 2.8 min on 16 vCPUs (AMD EPYC).", "phono3py and FourPhonon, phonon Boltzmann transport with three-phonon scattering and randomly sampled four-phonon processes, after a fit of force constants to given forces (14 atoms, 650 three-phonon q-points): 6.8 min on 16 vCPUs (AMD EPYC).", "Together these used 11 vCPU-hours."]}}